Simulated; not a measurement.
{"formula": "Sc3Co2Ni", "space_group": "P4/mmm", "property": "magnetic ground state among collinear orders", "method": {"name": "r²SCAN", "program": "dft", "known_error": "On metals of V to Ni other than oxides and halides in our tests, it told rightly whether a magnet has a net moment or is an antiferromagnet in 82 of 96, made strong magnets' net moments 14% too large on average, and gave moments to 13 of 22 that have no magnetic order. Its competing phases and elements may have used any of our builds. Put on one zero, their energies agreed within 0.13 meV per atom in nine of ten, but about one magnetic run in fifty ended in another state."}, "notes": ["The moments are spins alone, and a site's is that within a sphere whose radius is about 0.4 of its atom's shortest bond.", "A label such as Sc1 counts that element's sites, in the structure's order.", "The polarisation is averaged over about 0.1 eV.", "Moments that are too large can reverse the polarisation's sign, as they do in iron.", "In our tests r²SCAN made most magnetic metals' net moments too large, a few by over half. A weak moment can be several times too large, and even a large one may not be real."], "caution": "Some of these results are doubtful; see the notes after them.", "structure": {"cell": {"a": 3.153, "c": 9.383}, "sites": [["Sc", "1a", 0, 0, 0], ["Sc", "2g", 0, 0, 0.3309], ["Co", "2h", 0.5, 0.5, 0.1698], ["Ni", "1d", 0.5, 0.5, 0.5]], "relaxed_in": "r²SCAN", "starting_structure": "a calculated one from the Alexandria database"}, "values": {"magnetic_order": "ferromagnetic", "kind_of_order_is_decided_in_this_method": true, "net_moment_μB_per_formula_unit": 0.86, "magnetisation_T": 0.11, "site_moments_μB": {"Sc1": -0.35, "Sc2": -0.22, "Co": 1.22, "Ni": 0.19}, "spin_polarisation_at_fermi_level_percent": 42, "list_of_orders": [{"order": "parallel spins", "energy_meV_per_magnetic_atom": 0}, {"order": "spins opposed in half of the Co–Co pairs at 3.15 Å, none at 3.19 Å and none at 6.21 Å", "energy_meV_per_magnetic_atom": 41}, {"order": "spins opposed in 1/4 of the Co–Co pairs at 3.15 Å, none at 3.19 Å and none at 6.21 Å", "energy_meV_per_magnetic_atom": 45}, {"order": "spins opposed in none of the Co–Co pairs at 3.15 Å, none at 3.19 Å and all at 6.21 Å", "energy_meV_per_magnetic_atom": 52}, {"order": "spins opposed in all of the Co–Co pairs at 3.15 Å, none at 3.19 Å and none at 6.21 Å", "energy_meV_per_magnetic_atom": 134}]}, "ground_state": {"method": "r²SCAN", "program": "dft", "energy_above_hull_meV_per_atom": 0}, "notes_on_the_results": {"notes": ["By their coarse meshes of k-points, the list's energies can be several meV off.", "The opposed moments on Sc are too small to count in the order's name, and over 0.5 μB they would make it ferrimagnetic.", "This is the lowest state found from 15 collinear starts. The list's distances and energies, per Co, are from rougher runs with fewer k-points, on the structure relaxed from parallel spins. With the two compared states relaxed and with the full k-points, the best other state lies 39 meV per Co higher. The list leaves out further states, from +54 up."]}}